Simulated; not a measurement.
{"formula": "EuIn2", "space_group": "P6_3/mmc", "property": "orbital make-up of the electronic states", "method": {"name": "r²SCAN, with Löwdin's projections of the states", "program": "our DFT code", "known_error": "In our tests on 61 crystals, our DFT code and VASP agreed within 0.05 eV on a centre and 1 point on a share nine times in ten, but another choice of orbitals often changes a share by 10 to 60% of itself, and typically moves a centre by 0.1 eV, or by 0.3 for an early metal's d and 0.7 for a metal's p."}, "notes": ["Our DFT code projects the states on free atoms' orbitals, made orthogonal by Löwdin's method, and our own script averages over energy, so counts and shares are approximate.", "A shell's centre is the mean energy of the middle 80% of its filled states, over all its element's atoms, and its marks are the means around their 10% and 90% points. Its count includes its share of the bonds, so a formally empty shell has one too.", "Energies are from the Fermi level, and states are counted down to −12 eV, or −17 for Eu 5d, In 5s and In 5p. A shell may have gaps between its marks, so its centre is a mean and needn't be a level. Weight in a distant band can pull a mark far out, and the centre too.", "Densities of states are of both spins, and are converged to about 5%, except beside narrow peaks and in dips. Those at the Fermi level are averaged over about 0.1 eV, so beside a steep edge they take in its tail.", "The rest of the states lies in shells that aren't named, such as most elements' outer s, or in no orbital, as between the atoms. Most metals' empty p shells aren't projected on, so their neighbours' counts and shares take in part of that weight.", "The d shell of Eu is wide enough to take in part of the neighbours' states, so its weight in the filled states and at the Fermi level can be too high.", "These states are calculated without spin–orbit coupling, which would split Eu 4f and In 5p.", "The remaining notes are on the crystal's structure and ground state.", "r²SCAN puts Eu's filled 4f levels too high, which narrows the gap of a compound of divalent Eu or closes it, and its volume can be 5% too small.", "r²SCAN can choose the wrong magnetic order in a metal."], "caution": "The crystal's structure or ground state is in some doubt; see the notes after the results.", "structure": {"cell": {"a": 4.989, "c": 7.838}, "sites": [["Eu", "2b", 0, 0, 0.25], ["In", "4f", "1/3", "2/3", 0.0453]], "relaxed_in": "r²SCAN", "starting_structure": "a measured one from the Crystallography Open Database"}, "values": {"filled_shells": {"Eu 5d": {"electrons_per_atom": 1.6, "centre_eV": -2.79, "lower_mark_eV": -6.7, "upper_mark_eV": -0.6}, "Eu 4f": {"electrons_per_atom": 6.9, "centre_eV": -0.37, "lower_mark_eV": -0.5, "upper_mark_eV": -0.3}, "In 5s": {"electrons_per_atom": 1.0, "centre_eV": -6.0, "lower_mark_eV": -7.9, "upper_mark_eV": -3.2}, "In 5p": {"electrons_per_atom": 2.0, "centre_eV": -2.48, "lower_mark_eV": -6.3, "upper_mark_eV": -0.9}}, "states_at_the_fermi_level_per_eV_per_atom": 0.16, "mean_states_per_eV_per_atom_in_ranges_from_the_fermi_level": {"−1.5 to 0 eV": 1.96, "−0.3 to 0 eV": 1.04, "0 to 0.3 eV": 0.16, "0 to 1.5 eV": 0.47}, "shares_at_the_fermi_level_percent": {"Eu 5d": 33, "Eu 4f": 32, "In 5p": 29, "In 5s": 3, "the rest": 3}, "states_at_the_fermi_level_per_eV_per_atom_of_its_element": {"Eu 5d": 0.15, "Eu 4f": 0.15, "In 5s": 0.006, "In 5p": 0.068}}, "ground_state": {"method": "r²SCAN", "program": "our DFT code", "energy_above_hull_meV_per_atom": 0, "magnetic_order": "ferromagnetic"}, "notes_on_the_results": {"notes": ["Within 1.5 eV of the Fermi level the density of states, per eV and atom and averaged over about 0.1 eV, is highest (9.96) at −0.35 eV. It stays above half of that from −0.47 to −0.28 eV. Within 1.5 eV of the Fermi level it is lowest (0.14) at +0.05 eV.", "The remaining notes are on the crystal's structure and ground state.", "Learned potentials relaxed some other structures of this formula and put them higher, and DFT didn't calculate them, so one may still be lower."]}, "run_times": {"this_property": ["Our DFT code, r²SCAN single point with density of states (6 atoms, 320 k-points, 2,025-point k-mesh for the density of states, spin-polarised): 24 s on 16 vCPUs (AMD EPYC)."]}}